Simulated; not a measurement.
{"formula": "TiFeRuGe", "space_group": "F-43m", "property": "second-order optical susceptibility", "method": {"name": "r²SCAN perturbation theory to third order, for the electrons at low frequency with the ions held", "program": "The DFT code, with our own scripts for the figures over directions", "known_error": "The error of these figures isn't known, since our tests against measurement counted no such run."}, "notes": ["The response has local fields but no excitons, and keeps r²SCAN's own gap, which is about 0.4 eV on its k-mesh, though a mesh can miss the band edges.", "A direction in square brackets is a lattice vector's.", "The remaining notes are on the crystal's structure and ground state.", "r²SCAN puts the magnetic metals Cr, Fe and Co too low in energy beside many of their compounds, so one that has been made can seem unstable, most of all where that element is among its competing phases.", "In an intermetallic compound, boride, carbide or silicide of a transition metal, the gap in r²SCAN can be too wide as well as too narrow."], "caution": "Some of these results are doubtful; see the notes after them.", "values": {"powder_d_pm_per_V": null, "largest_d_with_pump_and_harmonic_polarised_alike_pm_per_V": null}, "structure": {"cell": {"a": 5.907}, "sites": [["Ti", "4a", 0, 0, 0], ["Fe", "4c", 0.25, 0.25, 0.25], ["Ru", "4d", 0.75, 0.75, 0.75], ["Ge", "4b", 0.5, 0.5, 0.5]], "relaxed_in": "r²SCAN", "starting_structure": "a calculated one from the Open Quantum Materials Database"}, "ground_state": {"method": "r²SCAN", "program": "dft", "energy_above_hull_meV_per_atom": 84, "magnetic_order": "none"}, "notes_on_the_results": {"notes": ["This run failed a check, so its figures are only in these notes, as calculated, and aren't given as values. In r²SCAN the least direct gap is only 0.45 eV, under our limit of 0.7 eV, below which a response of third order depends strongly on the gap, and may not be converged.", "d = χ⁽²⁾/2 in pm/V, with x, y and z along a, b and c: d₁₄ = +132, and symmetry gives the rest.", "Kurtz and Perry's root mean square over orientations, as for a powder, is 112 pm/V. With the pump and its harmonic polarised alike, d reaches 153 pm/V, along [111].", "The electrons' refractive index at low frequency is 5.401. Miller's ratio, the powder's d over the cube of the mean susceptibility of 28.2, is 0.005 pm/V. The run bounds its own numerical error at 0.50 pm/V in an entry of d."]}, "run_times": {"this_property": ["r²SCAN DFPT Raman tensors and χ⁽²⁾ with their ground state (4 atoms, 6×6×6 k-mesh, 10×10×10 k-mesh for the density and further k-points of its own for the field's response): 46 s on 16 vCPUs (AMD EPYC)."]}}